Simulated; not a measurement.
{"formula": "SrLaPt2", "space_group": "P2_1/m", "property": "optical response and colour of a metal", "method": {"name": "r²SCAN", "program": "dft", "known_error": "In our tests on 21 metals, its reflectance near 633 nm missed the measured one by 4 percentage points in the median, but by 19 to 28 in copper, TiN and AuAl₂, and in an earlier test by 38 in VN."}, "notes": ["The spectrum is that of independent particles, without local fields or spin–orbit coupling. The free electrons' damping isn't calculated, but taken as 0.1 eV. The transitions between bands are smeared by 0.1 eV, and their lifetimes, which would smooth peaks and dips, are left out.", "A reflectance is a flat surface's at normal incidence, and the colour is that of its mirror reflection in daylight. They and ε are means over polarisations. The film is free-standing and has that mean ε, and the sunlight is AM1.5G. The sphere is far smaller than the wavelength, and a value for a range is a mean over photon energy.", "r²SCAN misplaces the f levels of La, so the transitions from or to them are unreliable.", "The lowest plasmon is taken as the first energy at which ε₁ rises through zero with an ε₂ under 2, or under 5 if that zero is sharp. The strongest peak of energy loss can lie far higher. Over 8 eV ε₁ often grazes zero, so the plasmon can be many eV wide, and another zero could have counted. Its energy hasn't been tested against measurement."], "caution": "The crystal's structure or ground state is in some doubt; see the notes after the results.", "structure": {"cell": {"a": 6.021, "b": 4.454, "c": 8.235, "beta": 110.01}, "sites": [["Sr", "2e", 0.2279, 0.25, 0.4344], ["La", "2e", 0.2174, 0.25, 0.9273], ["Pt", "2e", 0.6543, 0.25, 0.2688], ["Pt", "2e", 0.6799, 0.25, 0.8116]], "relaxed_in": "r²SCAN", "starting_structure": "a guess, made by putting other elements into another crystal's structure, and relaxing or resizing it with learned potentials"}, "values": {"unscreened_plasma_energy_of_free_electrons_eV": 3.62, "least_unscreened_plasma_energy_over_polarisations_eV": 3.35, "polarisation_of_plasmon_and_onset": "in the direction in which the crystal conducts best", "lowest_plasmon_eV": 10.56, "interband_onset_eV": null, "reflectance_percent": {"450 nm": 49, "550 nm": 45, "633 nm": 43, "650 nm": 42}, "permittivity_at_633_nm": {"ε1": 8.1, "ε2": 15}, "interband_ε2": {"0.5 eV": 39, "0.75 eV": 14, "1 eV": 11, "1.25 eV": 10, "1.5 eV": 12, "2 eV": 15, "3 eV": 15, "5 eV": 6.5}, "colour_CIELAB": {"L*": 73, "a*": -1, "b*": -4, "C*": 4}, "sunlight_absorbed_by_an_opaque_piece_percent": 52, "daylight_through_a_10_nm_film_percent": 27, "width_of_hyperbolic_range_eV": 0.0, "absorption_of_a_small_sphere_in_water_um2_per_um3": {"400 to 700 nm": 12, "700 to 1350 nm": 8.2}, "mean_interband_ε2_from_800_to_2500_nm": 14}, "ground_state": {"method": "r²SCAN", "program": "dft", "energy_above_hull_meV_per_atom": 0, "magnetic_order": "none"}, "notes_on_the_results": {"notes": ["The free electrons' plasma energy is 3.62 eV (3.8 along b, 3.7 at 28° from c and 3.4 at 48° from a). The plasmon is given for light polarised in the direction in which the crystal conducts best. That polarisation's ε₁ first rises through zero at 1.07 eV, but with an ε₂ of 14 that is too damped to count as a plasmon. The lowest zero that is sharp, or has little loss, is the plasmon at 10.56 eV.", "Up to 8 eV, the mean ε₂ of the transitions between bands has a local peak of 17 at 2.6 eV. For light polarised in the direction in which the crystal conducts best, the ε₂ of the transitions between bands is already over 1 at 0.3 eV, the lowest energy that is looked at, so no onset is given. A clear window, in which it stays under 1 just above the plasmon, is looked for only where the plasmon lies under 5 eV.", "At 633 nm, by axis, ε is 6.9 + 23i along b, 8.5 + 9.3i at 16° from c and 8.9 + 13i at 36° from a. Depending on the polarisation, the reflectance runs from 35 to 52%, a contrast of 17 points.", "Between 0.5 and 5 eV, a small sphere of it in water absorbs with its most prominent peak at 1.10 eV, where its cross-section for each volume is 12 μm² per μm³ and ε is −2.3 + 5.4i for the polarisation that absorbs most. By 5 eV that cross-section has risen further, to 75. The sphere's plasmon needs ε₁ near −3.5 and a small ε₂.", "From 2.42 eV to 3.33 eV, ε₁ is negative for one polarisation and positive for another, and that is the widest of several such stretches. But to count as hyperbolic it has to be larger in size than ε₂ in both, and no such range is 0.05 eV wide. Within that stretch it comes nearest at 3.04 eV, where ε is −4.7 + 15i along b and 4.5 + 15i along c.", "The remaining notes are on the crystal's structure and ground state.", "Learned potentials relaxed some other structures of this formula and put them higher, and DFT didn't calculate them, so one may still be lower."]}, "run_times": {"this_property": ["r²SCAN single point with independent-particle optics (8 atoms, 300 k-points, 150-point k-mesh for the optics, 170 bands, k·p interpolation between the k-points): 3.8 min on 4 vCPUs (Intel Xeon)."]}}